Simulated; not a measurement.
{"material": "amorphous As₃₀Se₅₉Te₁₁", "family": "selector and phase-change alloys", "design": {"base": "Se", "second": "Te", "second_percent": 11, "third": "As", "third_percent": 30, "fourth": null, "fourth_percent": 0}, "nominal_atomic_percent": {"As": 30.0, "Se": 59.0, "Te": 11.0}, "method": "One cell of this glass, which learned potentials quenched from the melt and DFT then relaxed. One cell's values scatter about the glass's. The melts were cooled under a load, which was chosen to bring six trial glasses near their measured densities. So fast a quench leaves more disorder than a real glass has, and the composition may really crystallise or unmix. VASP then calculated the cells in r²SCAN+rVV10 at one k-point, without spin. A cell counts as relaxed if no force is over 0.15 eV/Å. A learned potential proposes how the ions follow a strain or a field, and directions in which it slides are pinned. That can leave one cell's modulus a fifth too high. The moduli are Voigt's averages, an upper bound. Neighbours are counted within 0.4 Å of the sum of their covalent radii but not across four-membered rings, and their means are over the atoms. The mean bond length averages each kind of bond's median. The formation energy is from the elements' crystals and molecules, whose runs had their own cutoff and k-meshes, with no correction. The electrons' responses are plain r²SCAN's. The spectrum is of independent electrons on a finer mesh, with the empty bands raised by HSE06's shift. Tauc's line is fitted where α is 100,000 to 400,000 per cm. The index is at 1550 nm, from that spectrum alone. The index leaves out the defects' absorption, below the Tauc gap or under 0.25 eV in r²SCAN. A nearly gapless cell's index can be a fifth from the others'.", "check_against_measurements": {"summary": "Against measurements on chalcogenide films and glasses, this method's mean error, and its root-mean-square error in a change, were: density 3% low and 4% (32 cases, and 1 with no value); Young's modulus 14% low and 20% (32 cases); index 7% high and 11% (18 cases); dielectric constant κ 4% high and 24% (8 cases, and 2 with no value); Tauc gap 22% low and 29% (27 cases). Over amorphous materials of all sorts, they were 1% high and 2% for 50 bond lengths, and 1% high and 13% for 53 coordination numbers. Between like materials the Tauc gap did no better than predicting no change. There were too few cases to judge dielectric constant κ. No formation energy or thermal conductivity was compared.", "properties": {"density": {"bar": "met", "least_change_taken_as_resolved": "10%"}, "Young's modulus": {"bar": "missed, with an error in a change of 20%, against a bar of 13% and 44% for predicting no change", "least_change_taken_as_resolved": "22%"}, "refractive index": {"bar": "missed, with an error in a change of 11%, against a bar of 3.5% and 22% for predicting no change", "least_change_taken_as_resolved": "13%"}, "mean bond length": {"bar": "missed, with an error in a change of 2.7% among films, against a bar of 2% and 22% for predicting no change", "least_change_taken_as_resolved": "4%"}, "mean coordination number": {"bar": "missed, with an error in a change of 13% (15% among films), against a bar of 10% and 69% for predicting no change", "least_change_taken_as_resolved": "17%"}}, "failed": {"Tauc gap, between like materials": "an error in a change of 29%, against a bar of 9% and 24% for predicting no change"}}, "atoms_in_the_cell": {"As": 30, "Se": 59, "Te": 11}, "density_g_per_cm3": 4.61, "youngs_modulus_gpa": 16.807, "mean_coordination": 2.32, "mean_bond_length_angstrom": 2.462, "formation_energy_ev_per_atom": 0.002, "bulk_modulus_gpa": 15.053, "shear_modulus_gpa": 6.396, "failures": [], "structure_from_the_learned_potential": {"cubic_cell_side_angstrom": 14.374, "positions_angstrom": {"As": [[1.532, 5.569, 12.544], [13.005, 12.865, 5.652], [12.799, 6.32, 13.741], [5.012, 2.093, 4.514], [10.959, 5.856, 5.573], [6.752, 7.225, 1.767], [11.489, 9.462, 12.356], [0.679, 5.952, 2.037], [8.894, 1.653, 8.051], [1.59, 10.368, 5.05], [2.885, 13.687, 1.546], [4.637, 7.666, 12.211], [7.968, 12.834, 8.924], [6.955, 1.514, 10.725], [8.443, 1.699, 14.277], [13.027, 2.821, 0.042], [9.025, 12.462, 13.643], [1.992, 2.294, 14.285], [1.146, 11.308, 13.869], [4.374, 8.795, 6.059], [7.537, 4.192, 2.54], [7.153, 14.048, 5.976], [1.06, 6.133, 5.548], [9.34, 8.005, 8.003], [3.525, 13.574, 8.98], [0.708, 0.313, 10.774], [3.923, 9.865, 0.697], [0.769, 3.072, 7.497], [6.091, 4.657, 10.656], [7.286, 9.774, 10.524]], "Se": [[6.172, 5.876, 12.725], [3.211, 4.279, 13.763], [12.5, 1.516, 2.006], [6.052, 12.923, 10.324], [3.477, 11.279, 13.151], [5.719, 6.808, 6.343], [12.256, 10.631, 14.352], [2.992, 13.96, 11.297], [7.6, 11.798, 5.13], [3.541, 7.576, 14.354], [1.91, 0.822, 3.224], [5.547, 10.486, 7.375], [2.173, 2.936, 2.216], [7.949, 7.52, 9.933], [13.243, 0.915, 5.541], [8.996, 14.007, 1.115], [10.326, 6.984, 3.546], [6.632, 3.045, 5.79], [10.709, 7.39, 13.252], [1.925, 3.072, 9.646], [5.464, 5.44, 2.712], [8.926, 5.863, 6.956], [11.68, 1.81, 12.627], [0.971, 13.816, 8.577], [3.014, 6.447, 10.845], [0.764, 13.493, 0.419], [13.996, 5.097, 7.561], [0.294, 4.087, 11.146], [12.351, 9.655, 5.842], [2.179, 7.297, 3.301], [9.473, 0.266, 6.158], [0.668, 12.455, 4.359], [9.265, 11.02, 9.911], [6.509, 2.579, 1.083], [3.544, 0.767, 6.033], [8.224, 3.596, 11.11], [4.181, 1.439, 8.225], [5.199, 9.309, 3.858], [13.659, 8.868, 11.51], [10.701, 3.435, 5.153], [13.55, 7.679, 1.204], [10.063, 10.794, 0.793], [8.455, 5.771, 0.917], [11.603, 4.631, 0.621], [7.684, 9.286, 12.889], [11.407, 7.104, 8.881], [4.874, 2.668, 11.289], [14.213, 8.74, 4.607], [6.543, 0.282, 3.69], [1.724, 10.215, 1.575], [3.916, 0.815, 0.033], [13.44, 12.889, 11.145], [2.765, 4.334, 5.68], [9.567, 0.097, 9.794], [13.912, 5.089, 4.03], [6.94, 11.194, 14.023], [7.136, 0.295, 12.813], [1.178, 10.885, 7.344], [11.485, 12.852, 3.809]], "Te": [[10.234, 2.362, 2.855], [12.149, 13.722, 13.195], [10.863, 10.317, 3.914], [12.943, 1.295, 8.087], [1.888, 8.797, 8.664], [4.167, 10.045, 9.528], [5.497, 12.012, 3.661], [10.99, 3.277, 8.299], [12.828, 9.175, 9.1], [4.025, 5.417, 7.606], [8.024, 8.197, 3.948]]}}, "structure_relaxed_by_dft": {"cubic_cell_side_angstrom": 14.412, "positions_angstrom": {"As": [[1.558, 5.73, 12.527], [13.047, 12.9, 5.542], [12.85, 6.375, 13.692], [4.92, 1.999, 4.401], [11.054, 5.838, 5.608], [6.965, 7.328, 1.742], [11.522, 9.527, 12.357], [0.632, 5.971, 2.027], [8.875, 1.627, 8.038], [1.543, 10.34, 5.05], [2.917, 13.759, 1.491], [4.734, 7.699, 12.294], [7.861, 12.801, 9.0], [6.887, 1.426, 10.791], [8.345, 1.734, 14.411], [13.084, 2.818, 14.372], [9.021, 12.545, 13.702], [1.998, 2.322, 14.262], [1.253, 11.274, 13.867], [4.389, 8.776, 6.234], [7.672, 4.219, 2.719], [7.159, 14.038, 5.958], [0.946, 6.12, 5.567], [9.376, 8.023, 8.038], [3.604, 13.64, 9.04], [0.725, 0.307, 10.855], [4.033, 9.87, 0.764], [0.746, 3.042, 7.532], [6.083, 4.634, 10.644], [7.3, 9.68, 10.611]], "Se": [[6.247, 5.851, 12.702], [3.154, 4.37, 13.776], [12.554, 1.587, 1.978], [6.015, 12.894, 10.49], [3.589, 11.238, 13.218], [5.633, 6.73, 6.636], [12.309, 10.711, 14.372], [3.029, 14.003, 11.35], [7.637, 11.782, 5.175], [3.696, 7.526, 0.056], [1.75, 0.812, 3.138], [5.632, 10.413, 7.524], [2.022, 2.936, 2.183], [8.094, 7.474, 10.007], [13.235, 0.915, 5.501], [8.959, 14.047, 1.171], [10.529, 6.931, 3.49], [6.594, 3.105, 5.532], [10.743, 7.467, 13.296], [1.879, 3.124, 9.71], [5.789, 5.715, 3.085], [8.926, 5.948, 6.838], [11.586, 1.842, 12.674], [1.03, 13.926, 8.625], [3.108, 6.56, 10.851], [0.886, 13.542, 0.188], [13.954, 5.037, 7.56], [0.281, 4.286, 11.104], [12.292, 9.707, 5.851], [2.081, 7.314, 3.332], [9.484, 0.225, 6.152], [0.64, 12.411, 4.242], [9.199, 11.073, 10.052], [6.48, 2.686, 1.278], [3.472, 0.856, 6.088], [8.201, 3.489, 11.048], [4.215, 1.518, 8.253], [5.316, 9.194, 4.053], [13.662, 8.931, 11.485], [10.734, 3.413, 5.141], [13.661, 7.747, 1.097], [10.133, 10.832, 0.8], [8.516, 5.77, 0.939], [11.768, 4.685, 0.635], [7.768, 9.235, 12.988], [11.469, 7.069, 8.774], [4.828, 2.655, 11.277], [14.133, 8.79, 4.562], [6.476, 0.176, 3.672], [1.836, 10.338, 1.61], [3.983, 0.902, 0.102], [13.487, 12.942, 11.212], [2.65, 4.319, 5.653], [9.457, 0.078, 9.817], [13.856, 5.077, 4.014], [6.987, 11.178, 14.024], [7.084, 0.279, 12.939], [1.118, 10.977, 7.307], [11.647, 12.866, 3.575]], "Te": [[10.282, 2.446, 2.827], [12.116, 13.818, 13.211], [10.957, 10.372, 3.731], [12.962, 1.203, 8.062], [1.851, 8.962, 8.74], [4.088, 10.266, 9.627], [5.457, 11.878, 3.795], [10.994, 3.172, 8.337], [12.826, 9.181, 9.068], [3.881, 5.243, 7.687], [8.399, 8.254, 3.986]]}}, "run_times": ["melt and quench on a learned NEP in LAMMPS, and an anneal on PET-MAD-S 1.6, 6 runs (100 atoms): 790 to 822 s each on 4 vCPUs (Intel Xeon).", "r²SCAN+rVV10 relaxation in VASP, 6 runs (100 atoms): 757 to 1,726 s each on 16 vCPUs (AMD EPYC, Intel Xeon).", "r²SCAN response to a field in VASP, 3 runs (100 atoms): 2,290 to 3,808 s each on 16 vCPUs (AMD EPYC).", "r²SCAN+rVV10 force constants in VASP, 3 runs (100 atoms): 477 to 735 s each on 16 vCPUs (AMD EPYC, Intel Xeon).", "r²SCAN+rVV10 elastic constants in VASP, 6 runs (100 atoms): 897 to 1,566 s each on 16 vCPUs (AMD EPYC).", "HSE06 levels in VASP, 4 runs (100 atoms): 182 to 307 s each on 16 vCPUs (AMD EPYC, Intel Xeon).", "r²SCAN optical spectrum in VASP, 4 runs (100 atoms): 450 to 782 s each on 16 vCPUs (AMD EPYC, Intel Xeon).", "r²SCAN response to a field in VASP, with no result: 142 s on 16 vCPUs (AMD EPYC)."]}